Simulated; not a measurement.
{"formula": "Rb2RhSe2", "space_group": "Immm", "property": "refractive index and optical absorption", "method": {"name": "r²SCAN+rVV10 by independent particles, moved to HSE06's gap, without excitons, local fields, phonons or spin–orbit coupling", "program": "dft", "known_error": "We have no test on magnets, and in our tests on 54 other crystals with direct gaps over 1.2 eV, it missed the refractive index measured below the gap by 3% on average."}, "notes": ["The onsets share the error of HSE06's gap. In our one test on a magnet of a 4d or 5d metal HSE06's gap was about 2 eV wider than the measured one, and in 44 magnetic insulators of 3d metals it missed by 0.7 eV on average.", "The remaining notes are on the crystal's structure and ground state.", "Without a U, the gap in r²SCAN+rVV10 of a compound with moments on an open d shell can be several times too narrow.", "r²SCAN+rVV10 can choose the wrong magnetic order, or give one to a crystal that really has none."], "caution": "Some of these results are doubtful; see the notes after them.", "structure": {"cell": {"a": 3.775, "b": 7.622, "c": 9.984}, "sites": [["Rb", "4i", 0, 0, 0.3094], ["Rh", "2b", 0, 0.5, 0.5], ["Se", "4g", 0, 0.2095, 0]], "relaxed_in": "r²SCAN+rVV10", "starting_structure": "a calculated one from the Alexandria database"}, "values": {"refractive_index_at_long_wavelengths": 2.69, "electronic_permittivity": 7.77, "refractive_index_at_589_nm": 1.6, "refractive_index_at_589_nm_by_polarisation": {"along a": 0.22, "along b": 2.55, "along c": 2.03}, "birefringence_at_long_wavelengths": 1.645, "birefringence_at_589_nm": 2.343, "abbe_number": null, "onset_of_direct_absorption_at_1_per_μm_eV": 1.48, "onset_above_band_gap_eV": 0.12, "onset_of_direct_absorption_at_10_per_μm_eV": 1.57, "direct_absorption_at_589_nm_per_μm": null, "efficiency_of_an_ideal_solar_cell_0.5_μm_thick_by_direct_absorption_percent": 29.1}, "ground_state": {"method": "r²SCAN+rVV10", "program": "dft", "energy_above_hull_meV_per_atom": 52, "magnetic_order": "antiferromagnetic", "kind_of_order_is_decided_in_this_method": false}, "notes_on_the_results": {"notes": ["Every transition is moved up by 1.11 eV, which makes the least direct gap 1.45 eV, as in HSE06. The band gap in HSE06 is 1.36 eV, and without phonons nothing is absorbed between the two.", "The transition across r²SCAN+rVV10's least direct gap is forbidden or nearly so: its Kane energy 2|p|²/m is under 0.01 eV. The first transition at that point whose mean Kane energy is 1 eV or more lies 2.69 eV higher.", "Some polarisation reaches 1 per μm at 1.45 eV, and at 1.56 eV all of them do, a spread of 0.11 eV. By axis, it is first reached at 1.45 eV along a, 1.54 eV along b and 1.56 eV along c.", "Up to 8 eV, the mean ε₂, smoothed by 0.1 eV, has 5 peaks, of which the lowest in energy and the most prominent are 20 at 1.7 eV, 8.6 at 4.2 eV, 5.1 at 5.6 eV and 5.1 at 6.3 eV.", "Light of 589 nm lies above the direct gap, so the index there is the real part of a complex one, which we haven't tested and which can change fast with the wavelength. The mean index doesn't rise from 656 nm to 486, where it is 2.07 and 1.83, so it has no Abbe number.", "The mean indices, the absorption, its onsets and the efficiency are from n and k averaged over the three principal polarisations, whose permittivities are the eigenvalues of the complex tensor. The electronic permittivity is the mean of those eigenvalues in the static limit, and so needn't be the mean index squared. At 589 nm the three polarisations have indices of 0.22, 2.03 and 2.56, and coefficients 4πk/λ of 67, 2.3 and 3.0 per μm. Where the polarisations differ much, a real film or powder can be far from their mean, depending on its grains' size and orientation. For the first polarisation, ε₁ is negative, and a flat face would reflect 92% of the light, so the coefficient says how fast light dies away inside the crystal, and not how much of a beam is absorbed. No mean absorption is given at that wavelength, since at least one polarisation both absorbs and has a negative ε₁, with a reflectance of over 90%, so its coefficient is no fair measure of its absorption. Strong transitions at lower photon energies push at least one polarisation's ε₁ near or below zero there. Local fields and those transitions' lifetimes would move and weaken that resonance, so the values at this wavelength are only rough.", "Sunlight (AM1.5G) offers 34.3 mA/cm² above the band gap of 1.36 eV, of which a film 500 nm thick on a mirror, with no reflection at its front, absorbs 29.8 by direct transitions. With only the radiative loss of a perfect absorber with that gap, a film's efficiency would be 29.1%. That is as uncertain as the absorption near the edge.", "The shift exceeds the gap that it corrects, so the strength of the absorption near the edge is uncertain. Where that absorption is strong, the index is uncertain too, even at long wavelengths. In a magnet one shift for all transitions is crude, and those within an ion's own shell, which colour many such crystals, are missing. Its magnetic order, with its orbitals, has less symmetry than the given structure, and so adds to any difference between polarisations. Domains, or warmth, would average that part out.", "The order of its spins splits polarisations that the given structure makes alike, so the spread of the onsets is unsure, and the birefringence may owe something to that order.", "HSE06 can hold up moments and open a false gap in a compound of a 4d or 5d metal that is really a metal, as many ruthenates and molybdates are.", "The remaining notes are on the crystal's structure and ground state.", "The magnetic order is undecided, since the lowest states are too close to rank with confidence.", "The gap depends on the order: in r²SCAN+rVV10 and on the same k-points, another state, with a net moment of 1.0 μB per formula unit, has no gap.", "In its magnetic order, a distortion strains the crystal by up to 0.4% and shifts atoms by up to 0.01 Å, which is averaged out in the structure that is given.", "The ground state leaves out spin–orbit coupling, which is strong on Rh, and can change or remove the moments, and with them the order and any gap."]}, "run_times": {"this_property": ["HSE06 single point with band energies (20 atoms, 16 k-points, bands at 4 k-points, spin-polarised): 1.8 min on 16 vCPUs (Intel Xeon).", "r²SCAN+rVV10 single point with independent-particle optics (20 atoms, 192 k-points, 48-point k-mesh for the optics, 256 bands, k·p interpolation between the k-points, spin-polarised): 3.2 min on 16 vCPUs (Intel Xeon).", "r²SCAN+rVV10 single point with independent-particle optics (20 atoms, 192 k-points, 1 k-point for the optics, 46 empty bands, spin-polarised): 3.3 min on 16 vCPUs (Intel Xeon).", "Together these used 2.2 vCPU-hours."]}}